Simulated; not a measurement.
{"formula": "As2TeSe6", "space_group": "C2/m", "property": "band gap", "method": {"name": "HSE06, without phonons or spin–orbit coupling, but for the values that name the coupling", "program": "dft", "known_error": "In our tests HSE06 closed several narrow gaps, of up to 0.3 eV, and an optical one of 0.75 eV. A zero can also be false where the real crystal has a lower symmetry."}, "notes": ["The calculation keeps the crystal's symmetry, so it could miss a gap that needs orbitals or charges to order, or atoms to pair."], "values": {"band_gap_eV": 0.0, "band_gap_with_spin_orbit_eV": 0.0}, "structure": {"cell": {"a": 16.197, "b": 3.712, "c": 7.489, "beta": 103.82}, "sites": [["As", "4i", 0.3286, 0, 0.6611], ["Te", "2a", 0, 0, 0], ["Se", "4i", 0.1662, 0, 0.5869], ["Se", "4i", 0.1763, 0, 0.0881], ["Se", "4i", 0.4977, 0, 0.2709]], "relaxed_in": "r²SCAN+rVV10", "starting_structure": "a calculated one from the Alexandria database"}, "ground_state": {"method": "r²SCAN+rVV10", "program": "dft", "energy_above_hull_meV_per_atom": 80, "band_gap_eV": 0.0, "band_gap_with_spin_orbit_eV": 0.0, "magnetic_order": "none"}, "notes_on_the_results": {"notes": ["When HSE06 is made self-consistent with spin–orbit coupling, there is still no gap."]}, "run_times": {"this_property": ["HSE06 single point with band energies (9 atoms, 80 k-points, bands at 9 k-points): 3.5 min on 16 vCPUs (AMD EPYC).", "r²SCAN+SOC single point with band energies (9 atoms, 135 k-points, with a search for the band edges over many further k-points): 28 s on 16 vCPUs (AMD EPYC).", "HSE06+SOC single point with band energies (9 atoms, 80 k-points, bands at 3 k-points): 13 min on 32 vCPUs (AMD EPYC).", "r²SCAN single point (9 atoms, 36 k-points): 9 s on 4 vCPUs (AMD EPYC).", "r²SCAN single point (9 atoms, 450 k-points): 16 s on 16 vCPUs (AMD EPYC).", "r²SCAN single point with band energies (9 atoms, 240 k-points, bands at 282 k-points): 16 s on 16 vCPUs (AMD EPYC).", "Together these used 8.1 vCPU-hours."]}}